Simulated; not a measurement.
{"material": "amorphous SiO₂/largely crystalline HfO₂ with an oxide layer of 50% Dy and 50% Gd, at 3.6×10¹⁴ cations/cm²", "family": "thinner and thicker dipole layers between amorphous silica and largely crystalline hafnia", "design": {"dopant": "Dy", "codopant": "Gd", "share": 50, "cations": 4}, "added_cations_1e14_per_cm2": {"Dy": 1.81, "Gd": 1.81}, "method": "Learned potentials made this structure. NEP89 quenched the two films, and PET-MAD relaxed them, and then, with every mass set to 25 u, melted the middle of the stack at 5000 K, held it at 3200 K for 4.5 ps, cooled it to 1400 K in 9 ps and then to 100 K, and relaxed it. r²SCAN in VASP at 420 eV (PAW, Γ point, dipole correction) then relaxed it for up to 12 steps, towards 0.12 eV/Å. Atoms tagged 0 stayed where the potentials put them, and those tagged 2 moved as one body. A threshold shift is the vacuum step of a blank, which is the same stack with a layer of HfO₂, less this stack's. The learned potential is poor for open 4f shells, so it melted Y in place of Dy, and only the DFT relaxation tells the two apart. There Dy is trivalent, with its 4f electrons held in the core, so their levels are left out of the gap. The learned potential is poor for open 4f shells, so it melted Y in place of Gd, and only the DFT relaxation tells the two apart. There Gd is trivalent, with its 4f electrons held in the core, so their levels are left out of the gap. Our DFT code has no PAW file of Eu, Gd or Yb with 4f in the core, so VASP calculated these cells. The undoped ones are our DFT code's. The blank's layer has as many cations as this one. What HSE06 adds to the blank is taken from a blank with eight. No cell was tested for whether bonds still join the silica to the hafnia.", "check_against_measurements": "At this dose the method failed its check. With La, Al and Y, mean shifts from the blank were 0.165 V off, where predicting no shift gives 0.166, though the three came out in the measured order. From the stack with no layer, which wasn't the check's zero, they were 0.05 V off. The measured values were interpolated or scaled from other doses, and the other elements and quantities are unchecked at this one. Measured with Dy alone, in other stacks: about −0.25 V from a 1 nm cap, of which an unknown share reached the interface (Van Elshocht et al., Journal of Vacuum Science and Technology B 27, 209, 2009). Measured with Gd alone, in other stacks: about −0.35 V from a cap of unknown dose, though +0.11 V without the gate's silicon overlayer (Caraveo-Frescas et al., Applied Physics Letters, 2012).", "limits": "There is no silicon channel, gate metal or fixed charge, and the layer was put at the interface by hand. The potentials have no explicit long-range electrostatics. PET-MAD's energies favour large dipoles more than r²SCAN's do, so it probably exaggerates differences between layers. The slab's free faces can set its gap. The melt's height is fixed by an assumed volume for each oxide, which the added thickness mostly repeats.", "note": "This is one small glass. Its step scatters from glass to glass by 0.6 to 1.2 V, depending on the layer, so only the mean of many is a prediction. A state's shares are of its weight inside VASP's PAW spheres, and another division would give other shares.", "caution": "Some of these results are doubtful; see the notes after them.", "zero_of_the_shifts": "The blank only adds HfO₂ to HfO₂, which should shift nothing, yet its vacuum step lies 0.21 ± 0.05 V from that of the stack with no layer, for an unknown cause. So the zero of these shifts is unsure by about that much, and those from the blank were mostly more negative than the measured ones.", "threshold_shift_of_all_cells_V": {"mean": -0.305, "standard_error": 0.072, "cells": 127, "mean_from_the_stack_with_no_layer": -0.09}, "r2SCAN": {"vacuum_step_hafnia_less_silica_eV": -0.917, "slab_gap_eV": 4.094, "highest_filled_state_shares": {"O": 0.94, "Si": 0.0, "Hf": 0.06, "Gd": 0.0, "Dy": 0.0}, "lowest_empty_state_shares": {"O": 0.18, "Si": 0.02, "Hf": 0.13, "Gd": 0.52, "Dy": 0.15}, "threshold_shift_V": -0.202, "largest_force_left_eV_per_angstrom": 0.114, "dopants": {"Dy": {"effective_coordination_number": 5.05, "oxygen_bond_angstrom": 2.272, "share_of_its_oxygens_on_Si": 0.44, "share_of_its_oxygens_on_Hf": 0.67}, "Gd": {"effective_coordination_number": 4.54, "oxygen_bond_angstrom": 2.264, "share_of_its_oxygens_on_Si": 0.6, "share_of_its_oxygens_on_Hf": 0.8}}, "Si_O_Si_bridges": 42, "oxygens_on_one_Si": 12, "O_O_bonds": 0}, "HSE06_on_that_structure": {"slab_gap_eV": 5.068}, "structure_from_the_learned_potentials": {"cell_angstrom": [10.5, 10.5, 28.0], "elements": "O O O O Si O O Si O O O Si O O Si O O Si O O O O O O O O O O Si O Si O Si O O Si O Si O O O O Si O Si O O Si O O Si Si Si O O Si O O O O O Si Si O Si Si O Si Si Si O O O O O O O O O O O Hf Hf O Hf Hf O O O O O O O O O O O O O Hf O Hf O Hf O O O Hf O O O O Hf O O O O O Hf O Hf O Hf Hf Hf Hf Hf Hf Hf Hf O O O Hf Hf O O Hf O O O Hf O Hf O O O Gd Dy Dy O O Gd O", "tags": "1011110101001111001100110100100110001000100101010101011100000001010010011121111122212121112221212222221212111222111122121121111121221222222211121111111111", "positions_angstrom": [[1.122, 1.665, 10.221], [8.316, 8.392, 5.546], [2.822, 3.456, 11.02], [1.368, 8.258, 13.892], [1.73, 8.908, 15.322], [5.788, 5.415, 13.841], [6.318, 6.711, 5.367], [1.753, 2.374, 11.558], [1.421, 1.264, 5.621], [6.202, 0.138, 10.663], [6.534, 1.057, 6.046], [5.37, 5.598, 6.059], [3.814, 10.011, 10.212], [4.334, 4.942, 9.547], [9.027, 7.552, 10.977], [0.54, 3.292, 12.201], [9.181, 1.003, 5.687], [1.27, 0.757, 8.918], [7.582, 0.403, 13.673], [8.584, 2.244, 12.082], [0.269, 9.429, 5.822], [5.67, 9.144, 5.854], [7.913, 7.531, 12.161], [3.273, 7.518, 9.132], [2.613, 5.385, 7.662], [5.352, 3.879, 11.664], [7.86, 4.992, 8.223], [8.038, 2.604, 7.404], [4.326, 3.58, 10.441], [3.978, 0.631, 5.822], [2.709, 4.539, 6.278], [9.158, 6.297, 10.012], [2.721, 8.838, 9.985], [3.137, 3.019, 6.575], [5.168, 0.045, 8.119], [8.206, 8.943, 8.446], [1.416, 9.654, 9.419], [0.126, 0.5, 6.205], [1.202, 4.577, 5.686], [2.591, 0.856, 7.991], [9.451, 3.745, 10.116], [9.595, 8.329, 7.868], [6.825, 8.054, 6.129], [4.865, 0.314, 14.407], [2.78, 1.459, 6.49], [4.686, 2.14, 9.735], [8.992, 4.563, 5.884], [5.378, 3.923, 13.288], [10.44, 6.802, 5.893], [2.362, 1.438, 12.699], [10.389, 5.257, 6.366], [1.385, 7.523, 12.433], [3.793, 6.082, 8.503], [10.428, 7.798, 11.74], [8.884, 4.807, 12.561], [7.898, 2.022, 13.542], [3.939, 5.173, 5.39], [8.042, 10.459, 7.881], [7.034, 8.044, 7.758], [0.086, 0.824, 7.817], [4.993, 6.322, 7.46], [9.786, 8.22, 6.252], [7.77, 4.099, 6.874], [8.384, 8.812, 10.077], [9.235, 4.966, 9.093], [4.995, 0.508, 9.673], [6.305, 4.276, 6.215], [5.329, 0.082, 6.496], [9.476, 3.572, 11.737], [7.97, 1.132, 6.769], [10.423, 5.112, 8.001], [2.455, 8.257, 11.477], [1.806, 4.362, 17.676], [4.402, 3.368, 18.893], [5.663, 7.04, 22.578], [4.568, 7.441, 18.945], [6.946, 10.481, 18.871], [1.326, 2.844, 15.049], [5.498, 8.838, 16.882], [7.334, 6.868, 18.233], [8.426, 1.789, 20.816], [1.706, 8.786, 22.205], [4.292, 0.037, 21.105], [6.342, 1.199, 16.722], [9.539, 3.539, 21.105], [3.674, 4.07, 17.124], [5.704, 5.284, 20.622], [0.234, 5.317, 15.029], [6.549, 2.886, 13.753], [9.845, 7.156, 19.006], [8.105, 7.035, 22.631], [2.853, 0.036, 22.629], [3.177, 5.287, 20.817], [3.074, 8.286, 15.999], [0.412, 7.039, 22.577], [7.268, 2.934, 18.338], [5.663, 3.536, 22.58], [0.455, 8.785, 20.62], [2.853, 3.536, 22.633], [1.705, 5.286, 22.205], [8.104, 0.036, 22.629], [6.958, 8.786, 22.206], [9.566, 10.416, 18.939], [1.706, 1.784, 22.205], [1.876, 9.995, 18.325], [0.454, 5.287, 20.619], [0.392, 8.949, 16.263], [0.274, 8.909, 18.407], [5.454, 5.19, 16.915], [3.176, 1.788, 20.816], [8.428, 8.786, 20.816], [8.425, 5.288, 20.815], [9.93, 3.83, 16.071], [1.976, 0.018, 15.095], [9.573, 4.676, 17.927], [9.965, 2.007, 17.067], [8.104, 3.538, 22.632], [5.704, 1.778, 20.623], [1.885, 4.652, 14.188], [0.453, 1.778, 20.621], [3.295, 1.522, 14.574], [8.429, 10.345, 16.231], [6.956, 1.785, 22.207], [6.372, 8.501, 18.71], [3.367, 8.79, 18.03], [0.726, 5.693, 18.631], [8.275, 1.098, 17.849], [6.446, 10.116, 15.477], [4.291, 3.538, 21.109], [5.382, 1.625, 18.433], [2.853, 7.036, 22.63], [5.704, 8.784, 20.622], [9.022, 2.423, 14.654], [9.542, 0.038, 21.104], [6.956, 5.286, 22.207], [3.176, 8.787, 20.816], [0.413, 3.538, 22.575], [4.291, 7.038, 21.106], [5.664, 0.038, 22.578], [0.412, 0.037, 22.577], [6.435, 8.258, 14.377], [7.34, 4.944, 17.727], [3.92, 3.426, 13.844], [9.542, 7.037, 21.104], [8.09, 4.865, 15.855], [4.379, 10.431, 18.925], [3.874, 2.225, 16.489], [6.72, 9.416, 12.29], [7.915, 6.055, 13.906], [4.889, 6.856, 15.507], [1.783, 5.992, 12.685], [1.844, 7.346, 18.328], [10.359, 0.735, 15.429], [3.184, 5.41, 15.483]]}, "structure_after_r2SCAN": {"cell_angstrom": [10.5, 10.5, 28.0], "elements": "O O O O Si O O Si O O O Si O O Si O O Si O O O O O O O O O O Si O Si O Si O O Si O Si O O O O Si O Si O O Si O O Si Si Si O O Si O O O O O Si Si O Si Si O Si Si Si O O O O O O O O O O O Hf Hf O Hf Hf O O O O O O O O O O O O O Hf O Hf O Hf O O O Hf O O O O Hf O O O O O Hf O Hf O Hf Hf Hf Hf Hf Hf Hf Hf O O O Hf Hf O O Hf O O O Hf O Hf O O O Gd Dy Dy O O Gd O", "tags": "1011110101001111001100110100100110001000100101010101011100000001010010011121111122212121112221212222221212111222111122121121111121221222222211121111111111", "positions_angstrom": [[1.039, 1.689, 10.18], [8.316, 8.392, 5.546], [2.695, 3.502, 10.989], [1.304, 8.252, 13.76], [1.55, 8.9, 15.2], [5.593, 5.414, 13.79], [6.318, 6.711, 5.367], [1.633, 2.406, 11.517], [1.421, 1.264, 5.621], [6.258, 0.3, 10.586], [6.534, 1.057, 6.046], [5.37, 5.598, 6.059], [3.912, 9.945, 10.247], [4.297, 4.948, 9.549], [8.982, 7.562, 10.952], [0.406, 3.288, 12.195], [9.181, 1.003, 5.687], [1.27, 0.757, 8.918], [7.379, 0.393, 13.548], [8.417, 2.252, 12.003], [0.269, 9.429, 5.822], [5.67, 9.144, 5.854], [7.869, 7.543, 12.129], [3.298, 7.534, 9.088], [2.613, 5.385, 7.662], [5.227, 3.853, 11.648], [7.86, 4.992, 8.223], [8.038, 2.604, 7.404], [4.211, 3.582, 10.426], [3.978, 0.631, 5.822], [2.709, 4.539, 6.278], [9.138, 6.302, 9.998], [2.761, 8.828, 9.975], [3.137, 3.019, 6.575], [5.168, 0.045, 8.119], [8.206, 8.943, 8.446], [1.469, 9.673, 9.432], [0.126, 0.5, 6.205], [1.202, 4.577, 5.686], [2.591, 0.856, 7.991], [9.401, 3.734, 10.099], [9.595, 8.329, 7.868], [6.825, 8.054, 6.129], [4.679, 0.271, 14.237], [2.78, 1.459, 6.49], [4.541, 2.147, 9.701], [8.992, 4.563, 5.884], [5.204, 3.91, 13.268], [10.44, 6.802, 5.893], [2.245, 1.43, 12.616], [10.389, 5.257, 6.366], [1.317, 7.503, 12.33], [3.793, 6.082, 8.503], [10.406, 7.885, 11.616], [8.729, 4.81, 12.527], [7.705, 2.008, 13.448], [3.939, 5.173, 5.39], [8.042, 10.459, 7.881], [7.034, 8.044, 7.758], [0.086, 0.824, 7.817], [4.993, 6.322, 7.46], [9.786, 8.22, 6.252], [7.77, 4.099, 6.874], [8.32, 8.816, 10.065], [9.235, 4.966, 9.093], [4.989, 0.552, 9.655], [6.305, 4.276, 6.215], [5.329, 0.082, 6.496], [9.334, 3.574, 11.72], [7.97, 1.132, 6.769], [10.423, 5.112, 8.001], [2.474, 8.179, 11.429], [1.537, 4.374, 17.497], [4.111, 3.374, 18.705], [5.367, 7.046, 22.336], [4.309, 7.435, 18.721], [6.66, 10.481, 18.684], [1.144, 2.832, 14.967], [5.271, 8.854, 16.704], [7.045, 6.871, 17.989], [8.129, 1.794, 20.574], [1.409, 8.791, 21.962], [3.996, 0.042, 20.863], [6.12, 1.168, 16.528], [9.243, 3.544, 20.863], [3.407, 4.048, 16.954], [5.408, 5.289, 20.38], [0.033, 5.306, 14.964], [6.372, 2.872, 13.721], [9.549, 7.152, 18.772], [7.809, 7.04, 22.388], [2.557, 0.042, 22.387], [2.88, 5.292, 20.575], [2.857, 8.262, 15.917], [0.116, 7.044, 22.334], [6.967, 2.924, 18.141], [5.367, 3.542, 22.338], [0.159, 8.79, 20.377], [2.557, 3.542, 22.39], [1.409, 5.292, 21.962], [7.808, 0.041, 22.387], [6.661, 8.791, 21.964], [9.278, 10.389, 18.728], [1.409, 1.79, 21.963], [1.56, 10.015, 18.07], [0.157, 5.292, 20.376], [0.154, 8.898, 16.052], [-0.016, 8.9, 18.195], [5.197, 5.131, 16.78], [2.88, 1.793, 20.574], [8.131, 8.791, 20.573], [8.129, 5.293, 20.572], [9.687, 3.813, 15.966], [1.824, 0.007, 15.002], [9.294, 4.651, 17.808], [9.696, 2.022, 16.964], [7.808, 3.543, 22.39], [5.407, 1.784, 20.38], [1.648, 4.628, 14.098], [0.157, 1.783, 20.378], [3.15, 1.476, 14.473], [8.207, 10.314, 16.086], [6.66, 1.79, 21.964], [6.114, 8.509, 18.507], [3.07, 8.808, 17.913], [0.449, 5.71, 18.425], [7.988, 1.092, 17.676], [6.255, 10.072, 15.33], [3.994, 3.543, 20.867], [5.09, 1.634, 18.195], [2.557, 7.042, 22.388], [5.408, 8.79, 20.38], [8.834, 2.417, 14.547], [9.246, 0.043, 20.861], [6.66, 5.292, 21.965], [2.88, 8.792, 20.573], [0.117, 3.544, 22.332], [3.995, 7.044, 20.864], [5.367, 0.043, 22.336], [0.116, 0.042, 22.334], [6.266, 8.201, 14.271], [7.083, 4.924, 17.58], [3.746, 3.404, 13.804], [9.246, 7.043, 20.861], [7.856, 4.832, 15.731], [4.089, 10.45, 18.713], [3.698, 2.18, 16.387], [6.543, 9.39, 12.155], [7.701, 6.085, 13.848], [4.681, 6.847, 15.454], [1.595, 5.947, 12.578], [1.56, 7.374, 18.199], [10.184, 0.73, 15.336], [2.953, 5.415, 15.355]]}, "notes_on_the_results": {"known_limit": "Where our DFT code holds a lanthanide's 4f shell in the core, it uses pslibrary's PAW files with an added f projector. That projector was set by agreement with VASP, so a repeat in VASP isn't wholly independent. "}, "run_times": ["melt and quench of 2 cells with the learned potential PET-MAD, 64 runs (154 atoms): 1,922 to 4,210 s each on 4 vCPUs (AMD EPYC, Intel Xeon).", "r²SCAN relaxation in VASP, 128 runs (154 atoms): 624 to 10,352 s each on 16 vCPUs (AMD EPYC, Intel Xeon).", "HSE06 single point in VASP, 4 runs (154 atoms): 999 to 1,909 s each on 16 vCPUs (AMD EPYC, Intel Xeon)."]}